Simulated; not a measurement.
{"material": "amorphous SiO₂/largely crystalline HfO₂ with an oxide layer of 50% Be and 50% Ge", "family": "dipole layers between amorphous silica and largely crystalline hafnia", "design": {"dopant": "Be", "codopant": "Ge", "share": 50}, "added_cations_1e14_per_cm2": {"Be": 3.63, "Ge": 3.63}, "method": "Learned potentials made this structure. NEP89 quenched the two films, and PET-MAD relaxed them, and then, with every mass set to 25 u, melted the middle of the stack at 5000 K, held it at 3200 K for 4.5 ps, cooled it to 1400 K in 9 ps and then to 100 K, and relaxed it. r²SCAN at 500 eV (PAW, Γ point, dipole correction) then relaxed it for up to 12 steps, towards 0.12 eV/Å. Atoms tagged 0 stayed where the potentials put them, and those tagged 2 moved as one body. The undoped stacks' and crystalline oxides' values were calculated beforehand in the DFT code, with the same PAW files. A threshold shift is the vacuum step of a blank, which is the same stack with a layer of HfO₂, less this stack's.", "check_against_measurements": "This method missed its check: for six elements, differences between mean shifts were 0.32 V off, where 0.25 was allowed and predicting no change gives 0.44. That supports a large change's direction, and not its size. The other quantities are unchecked. No measured shift was compared for Be. No measured shift was compared for Ge.", "limits": "There is no silicon channel, gate metal or fixed charge, and the layer was put at the interface by hand. The potentials have no explicit long-range electrostatics. PET-MAD's energies favour large dipoles more than r²SCAN's do, so it probably exaggerates differences between layers. The slab's free faces can set its gap. The melt's height is fixed by an assumed volume for each oxide, which the added thickness mostly repeats.", "note": "This is one small glass. Its step scatters from glass to glass by 0.6 to 1.2 V, depending on the layer, so only the mean of many is a prediction. A state's shares are as the DFT code divides it among the atoms, and another division would give other shares.", "zero_of_the_shifts": "The blank only adds HfO₂ to HfO₂, which should shift nothing, yet its vacuum step lies 0.26 ± 0.05 V from that of the stack with no layer, for an unknown cause. So the zero of these shifts is unsure by about that much, and those from the blank were mostly more negative than the measured ones.", "threshold_shift_of_all_cells_V": {"mean": 0.158, "standard_error": 0.072, "cells": 126, "mean_from_the_stack_with_no_layer": 0.423}, "r2SCAN": {"vacuum_step_hafnia_less_silica_eV": -2.504, "slab_gap_eV": 3.008, "highest_filled_state_shares": {"O": 0.93, "Si": 0.07, "Hf": 0.0, "Ge": 0.0, "Be": 0.0}, "lowest_empty_state_shares": {"O": 0.49, "Si": 0.01, "Hf": 0.19, "Ge": 0.31, "Be": 0.0}, "threshold_shift_V": 1.45, "largest_force_left_eV_per_angstrom": 0.035, "dopants": {"Be": {"effective_coordination_number": 3.12, "oxygen_bond_angstrom": 1.583, "share_of_its_oxygens_on_Si": 0.36, "share_of_its_oxygens_on_Hf": 0.64}, "Ge": {"effective_coordination_number": 4.08, "oxygen_bond_angstrom": 1.768, "share_of_its_oxygens_on_Si": 0.33, "share_of_its_oxygens_on_Hf": 0.6}}, "Si_O_Si_bridges": 40, "oxygens_on_one_Si": 15, "O_O_bonds": 0}, "structure_from_the_learned_potentials": {"cell_angstrom": [10.5, 10.5, 28.0], "elements": "O Si O O O Si Si Si Si O O Si O O Si O O Si O O O Si O O O O O Si Si Si O O O O O Si O Si O Si O O O Si Si O O O Si Si O O Si O Si O O O O O O Si O O Si O O O O O O Si Hf O O Hf O Hf O Hf O O Hf O Hf O O O O O Hf Hf Hf O O Hf O O O Hf O Hf O Hf O O O O Hf Hf Hf Hf O Hf O O O Hf O O O O O Hf O Hf O O O O Hf O O O O Hf O O O O O Hf O O Ge O O O O Be O O Ge O Ge O O O Ge Be O Be O Be", "tags": "00010110100001111010110111100011010001011100000110011110100001100101011122221121112222111111222122112222111122111222211221212211111221112122221111111111111111111111", "positions_angstrom": [[9.705, 2.914, 5.113], [5.353, 4.503, 6.524], [2.316, 9.972, 5.638], [6.079, 3.632, 10.378], [0.91, 6.389, 7.454], [2.85, 6.968, 13.798], [6.754, 9.335, 10.769], [0.956, 6.766, 5.855], [1.571, 6.33, 10.995], [6.154, 0.969, 7.72], [7.594, 1.298, 5.551], [10.492, 2.656, 8.264], [0.578, 3.699, 7.168], [7.803, 8.597, 9.78], [5.028, 2.537, 10.91], [1.67, 7.454, 9.82], [2.004, 10.246, 10.185], [9.18, 1.547, 5.89], [5.686, 10.08, 9.802], [6.654, 5.392, 6.145], [1.177, 3.274, 11.665], [1.984, 10.091, 11.817], [1.204, 1.643, 8.642], [0.338, 9.794, 12.146], [6.777, 8.059, 15.352], [5.969, 1.643, 11.864], [9.261, 4.047, 12.222], [7.882, 5.614, 7.15], [3.874, 9.891, 6.175], [2.011, 6.292, 8.639], [3.144, 9.114, 12.3], [8.307, 9.742, 7.233], [5.508, 2.968, 6.007], [2.553, 6.387, 12.297], [10.183, 0.298, 5.54], [0.75, 9.684, 6.103], [4.953, 0.424, 5.472], [8.053, 8.621, 8.206], [9.308, 1.839, 7.488], [2.413, 2.637, 12.505], [9.917, 10.425, 9.802], [3.801, 3.115, 11.818], [0.666, 5.363, 5.031], [6.073, 1.426, 6.154], [3.725, 6.947, 6.337], [9.153, 5.271, 6.306], [5.13, 4.514, 8.145], [1.981, 5.15, 9.829], [10.132, 3.045, 11.264], [10.303, 4.247, 5.847], [4.221, 5.457, 5.879], [9.948, 3.274, 9.674], [0.892, 0.09, 9.07], [7.946, 10.137, 11.737], [6.285, 4.779, 9.275], [3.804, 10.355, 7.739], [9.59, 1.607, 11.762], [2.442, 7.147, 5.401], [4.506, 8.368, 6.1], [0.769, 9.697, 7.737], [0.193, 8.203, 5.638], [8.255, 7.853, 15.928], [8.333, 6.475, 16.794], [7.91, 7.113, 7.801], [4.909, 0.551, 8.688], [2.301, 1.037, 12.513], [7.689, 4.542, 8.371], [4.369, 1.751, 9.63], [3.37, 6.848, 7.933], [2.889, 1.3, 18.392], [6.178, 6.216, 9.955], [9.576, 0.031, 11.388], [0.898, 6.492, 22.53], [0.89, 2.49, 20.962], [0.898, 5.015, 21.146], [4.396, 1.238, 22.542], [9.753, 8.873, 19.302], [6.714, 1.069, 13.558], [2.648, 5.341, 22.962], [1.127, 2.443, 18.765], [6.082, 3.739, 19.415], [5.908, 6.712, 17.883], [6.146, 3.901, 21.436], [6.148, 0.09, 22.969], [0.894, 1.235, 22.542], [7.894, 10.268, 21.148], [5.988, 1.897, 17.708], [5.927, 5.305, 15.288], [2.657, 8.991, 19.243], [2.682, 6.407, 18.862], [5.968, 3.277, 16.093], [1.45, 4.409, 15.311], [7.897, 6.491, 22.533], [4.393, 7.738, 20.955], [0.896, 10.27, 21.141], [7.647, 2.546, 18.796], [2.645, 2.532, 22.917], [7.891, 2.491, 20.957], [8.368, 1.408, 14.591], [0.944, 7.29, 18.837], [6.149, 7.781, 22.91], [7.896, 1.239, 22.541], [4.397, 10.266, 21.153], [2.646, 3.899, 21.44], [0.555, 0.523, 17.78], [0.985, 3.644, 17.206], [0.645, 6.106, 16.64], [0.957, 8.555, 17.092], [6.146, 9.153, 21.438], [9.645, 9.156, 21.427], [2.517, 10.04, 17.351], [5.106, 7.104, 15.798], [7.255, 3.505, 14.185], [4.397, 6.486, 22.537], [2.64, 7.784, 22.907], [9.639, 2.535, 22.918], [7.892, 7.741, 20.948], [9.561, 4.755, 17.307], [7.786, 3.725, 17.139], [9.647, 5.346, 22.96], [4.396, 5.015, 21.147], [9.636, 3.45, 19.062], [9.647, 7.786, 22.897], [4.3, 7.595, 18.869], [4.393, 2.487, 20.957], [2.645, 9.152, 21.433], [8.314, 6.166, 13.63], [3.956, 8.343, 17.009], [1.787, 8.072, 14.422], [6.188, 8.713, 19.357], [7.691, 7.492, 18.752], [9.648, 0.091, 22.958], [6.146, 5.339, 22.961], [9.665, 6.254, 18.891], [3.002, 5.843, 15.013], [4.36, 2.776, 18.704], [2.642, 0.089, 22.961], [8.363, 8.934, 17.238], [7.896, 5.018, 21.145], [0.898, 7.74, 20.944], [6.143, 2.532, 22.911], [9.644, 3.903, 21.441], [2.602, 3.647, 19.376], [9.81, 3.867, 15.354], [6.841, 5.169, 13.715], [4.343, 7.652, 13.965], [2.228, 3.168, 14.036], [0.541, 5.78, 14.086], [9.567, 8.154, 15.048], [5.953, 6.711, 11.368], [5.294, 10.115, 13.791], [5.806, 5.668, 12.491], [0.625, 7.54, 15.578], [0.017, 6.325, 11.489], [9.567, 10.097, 18.052], [4.316, 3.798, 17.015], [5.345, 1.791, 14.902], [5.908, 8.325, 11.736], [9.787, 5.58, 12.89], [4.624, 8.932, 12.906], [8.491, 0.811, 18.545], [4.439, 0.459, 14.833], [3.27, 0.184, 15.742], [8.724, 2.896, 14.695]]}, "structure_after_r2SCAN": {"cell_angstrom": [10.5, 10.5, 28.0], "elements": "O Si O O O Si Si Si Si O O Si O O Si O O Si O O O Si O O O O O Si Si Si O O O O O Si O Si O Si O O O Si Si O O O Si Si O O Si O Si O O O O O O Si O O Si O O O O O O Si Hf O O Hf O Hf O Hf O O Hf O Hf O O O O O Hf Hf Hf O O Hf O O O Hf O Hf O Hf O O O O Hf Hf Hf Hf O Hf O O O Hf O O O O O Hf O Hf O O O O Hf O O O O Hf O O O O O Hf O O Ge O O O O Be O O Ge O Ge O O O Ge Be O Be O Be", "tags": "00010110100001111010110111100011010001011100000110011110100001100101011122221121112222111111222122112222111122111222211221212211111221112122221111111111111111111111", "positions_angstrom": [[9.705, 2.914, 5.113], [5.353, 4.503, 6.524], [2.316, 9.972, 5.638], [6.078, 3.619, 10.368], [0.91, 6.389, 7.454], [2.763, 6.883, 13.66], [6.716, 9.276, 10.725], [0.956, 6.766, 5.855], [1.474, 6.24, 10.934], [6.154, 0.969, 7.72], [7.594, 1.298, 5.551], [10.492, 2.656, 8.264], [0.578, 3.699, 7.168], [7.803, 8.591, 9.756], [5.026, 2.511, 10.866], [1.638, 7.421, 9.83], [1.984, 10.213, 10.151], [9.18, 1.547, 5.89], [5.656, 10.054, 9.789], [6.654, 5.392, 6.145], [1.172, 3.12, 11.582], [1.951, 9.994, 11.765], [1.204, 1.643, 8.642], [0.308, 9.724, 12.11], [6.606, 7.759, 15.082], [5.968, 1.551, 11.743], [9.253, 3.938, 12.183], [7.882, 5.614, 7.15], [3.874, 9.891, 6.175], [2.011, 6.292, 8.639], [3.064, 8.949, 12.203], [8.305, 9.754, 7.227], [5.508, 2.968, 6.007], [2.45, 6.198, 12.226], [10.183, 0.298, 5.54], [0.75, 9.684, 6.103], [4.953, 0.424, 5.472], [8.054, 8.619, 8.179], [9.308, 1.839, 7.488], [2.413, 2.519, 12.437], [9.897, 10.426, 9.786], [3.804, 3.048, 11.805], [0.666, 5.363, 5.031], [6.073, 1.426, 6.154], [3.725, 6.947, 6.337], [9.153, 5.271, 6.306], [5.13, 4.514, 8.145], [1.906, 5.096, 9.765], [10.111, 2.936, 11.235], [10.303, 4.247, 5.847], [4.221, 5.457, 5.879], [9.899, 3.227, 9.667], [0.874, 0.093, 9.053], [7.907, 10.059, 11.73], [6.292, 4.761, 9.256], [3.804, 10.355, 7.739], [9.537, 1.524, 11.776], [2.442, 7.147, 5.401], [4.506, 8.368, 6.1], [0.769, 9.697, 7.737], [0.193, 8.203, 5.638], [8.088, 7.547, 15.62], [8.184, 6.181, 16.506], [7.91, 7.113, 7.801], [4.909, 0.551, 8.688], [2.343, 0.915, 12.48], [7.689, 4.542, 8.371], [4.343, 1.757, 9.592], [3.37, 6.848, 7.933], [2.707, 0.948, 18.138], [6.207, 6.208, 9.905], [9.543, -0.04, 11.365], [0.692, 6.111, 22.242], [0.683, 2.109, 20.674], [0.691, 4.634, 20.858], [4.19, 0.857, 22.254], [9.538, 8.553, 19.008], [6.674, 0.89, 13.416], [2.441, 4.961, 22.674], [0.927, 2.086, 18.508], [5.883, 3.376, 19.133], [5.716, 6.384, 17.615], [5.939, 3.52, 21.148], [5.942, -0.291, 22.68], [0.688, 0.854, 22.254], [7.688, 9.888, 20.86], [5.802, 1.59, 17.406], [5.776, 5.026, 15.071], [2.432, 8.637, 18.967], [2.497, 6.076, 18.562], [5.795, 3.04, 15.854], [1.414, 4.245, 15.253], [7.69, 6.11, 22.244], [4.186, 7.358, 20.666], [0.69, 9.889, 20.852], [7.466, 2.195, 18.503], [2.438, 2.151, 22.628], [7.685, 2.11, 20.668], [8.241, 1.223, 14.583], [0.766, 6.984, 18.531], [5.942, 7.4, 22.622], [7.689, 0.859, 22.252], [4.191, 9.885, 20.865], [2.44, 3.519, 21.152], [0.377, 0.227, 17.494], [0.823, 3.36, 17.008], [0.499, 5.88, 16.516], [0.734, 8.308, 16.831], [5.939, 8.772, 21.15], [9.439, 8.775, 21.138], [2.365, 9.727, 17.042], [4.94, 6.812, 15.586], [7.171, 3.285, 13.955], [4.19, 6.105, 22.249], [2.433, 7.403, 22.619], [9.432, 2.155, 22.63], [7.685, 7.36, 20.659], [9.388, 4.46, 17.09], [7.631, 3.43, 16.889], [9.441, 4.965, 22.672], [4.189, 4.634, 20.859], [9.447, 3.11, 18.818], [9.44, 7.406, 22.609], [4.103, 7.263, 18.596], [4.186, 2.106, 20.669], [2.438, 8.771, 21.144], [8.166, 5.996, 13.5], [3.788, 8.088, 16.775], [1.678, 7.941, 14.292], [6.003, 8.382, 19.08], [7.535, 7.19, 18.461], [9.441, -0.289, 22.67], [5.94, 4.959, 22.672], [9.436, 5.95, 18.662], [2.926, 5.758, 14.905], [4.159, 2.429, 18.408], [2.435, -0.292, 22.673], [8.178, 8.63, 16.936], [7.689, 4.638, 20.857], [0.692, 7.36, 20.655], [5.937, 2.151, 22.623], [9.438, 3.522, 21.153], [2.411, 3.284, 19.103], [9.718, 3.7, 15.144], [6.722, 4.944, 13.518], [4.265, 7.51, 13.789], [2.188, 3.063, 13.953], [0.429, 5.684, 14.049], [9.412, 7.908, 14.779], [5.905, 6.653, 11.3], [5.244, 9.949, 13.618], [5.674, 5.572, 12.37], [0.453, 7.253, 15.312], [-0.078, 6.265, 11.438], [9.406, 9.764, 17.72], [4.083, 3.502, 16.745], [5.174, 1.638, 14.626], [5.862, 8.238, 11.651], [9.688, 5.489, 12.815], [4.575, 8.777, 12.76], [8.325, 0.475, 18.242], [4.325, 0.284, 14.586], [3.162, -0.041, 15.496], [8.629, 2.71, 14.555]]}, "run_times": ["melt and quench of 2 cells with the learned potential PET-MAD, 64 runs (164 atoms): 3,076 to 6,267 s each on 4 vCPUs (AMD EPYC).", "r²SCAN relaxation, 128 runs (164 atoms): 103 to 547 s each on 16 vCPUs (AMD EPYC, Intel Xeon).", "HSE06 single point, 4 runs (164 atoms): 415 to 1,285 s each on 16 vCPUs (AMD EPYC, Intel Xeon)."]}